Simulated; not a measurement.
{"formula": "TiCoOsAl", "space_group": "F-43m", "property": "band gap", "method": {"name": "HSE06, without phonons or spin–orbit coupling, but for the values that name the coupling", "program": "dft", "known_error": "In our tests on eight compounds of Cr, Fe, Co or Ni without moments, HSE06's gap was always wider than the measured one, by 0.5 to 2.3 eV, about as much as it lay above plain r²SCAN's."}, "notes": ["In our tests on eight semiconductors of Ru or Ir, HSE06's gaps were 0.3 eV wider than measured on average, and r²SCAN's were the nearer in six.", "The change that spin–orbit coupling makes to the gap is from HSE06 made self-consistent with it.", "The remaining notes are on the crystal's structure and ground state.", "r²SCAN puts the magnetic metals Cr, Fe and Co too low in energy beside many of their compounds, so one that has been made can seem unstable, most of all where that element is among its competing phases.", "The ground state's two gaps alone don't show whether spin–orbit coupling has inverted the bands."], "values": {"band_gap_eV": 1.03, "gap_type": "direct", "valence_top_at": "Γ", "conduction_bottom_at": "Γ", "least_direct_gap_eV": 1.03, "band_gap_with_spin_orbit_eV": 0.95, "gap_type_with_spin_orbit": "indirect, but nearly direct", "least_direct_gap_with_spin_orbit_eV": 0.97}, "structure": {"cell": {"a": 5.946}, "sites": [["Ti", "4a", 0, 0, 0], ["Co", "4c", 0.25, 0.25, 0.25], ["Os", "4d", 0.75, 0.75, 0.75], ["Al", "4b", 0.5, 0.5, 0.5]], "relaxed_in": "r²SCAN", "starting_structure": "a calculated one from the Open Quantum Materials Database"}, "ground_state": {"method": "r²SCAN", "program": "dft", "energy_above_hull_meV_per_atom": 19, "band_gap_eV": 0.22, "band_gap_with_spin_orbit_eV": 0.16, "magnetic_order": "none"}, "notes_on_the_results": {"notes": ["The conduction bands are as low at X, to within 0.01 eV."]}, "run_times": {"this_property": ["HSE06 single point with band energies (4 atoms, 7×7×7 k-mesh, bands at 3 k-points): 12 s on 16 vCPUs (Intel Xeon).", "HSE06+SOC single point with band energies, 4 runs (4 atoms, 7×7×7 k-mesh): from 44 s (bands at 10 k-points) to 3.2 min (bands at 15 k-points) on 16 vCPUs, summing to 8.2 min.", "Together these used 2.2 vCPU-hours."]}}